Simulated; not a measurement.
{"formula": "Sc5Ni4Ge6", "space_group": "Immm", "property": "optical response and colour of a metal", "method": {"name": "r²SCAN", "program": "dft", "known_error": "In our tests on 21 metals, its reflectance near 633 nm missed the measured one by 4 percentage points in the median, but by 19 to 28 in copper, TiN and AuAl₂, and in an earlier test by 38 in VN."}, "notes": ["The spectrum is that of independent particles, without local fields or spin–orbit coupling. The free electrons' damping isn't calculated, but taken as 0.1 eV. The transitions between bands are smeared by 0.1 eV, and their lifetimes, which would smooth peaks and dips, are left out.", "A reflectance is a flat surface's at normal incidence, and the colour is that of its mirror reflection in daylight. They and ε are means over polarisations. The film is free-standing and has that mean ε, and the sunlight is AM1.5G. The sphere is far smaller than the wavelength, and a value for a range is a mean over photon energy.", "The lowest plasmon is taken as the first energy at which ε₁ rises through zero with an ε₂ under 2, or under 5 if that zero is sharp. The strongest peak of energy loss can lie far higher. Over 8 eV ε₁ often grazes zero, so the plasmon can be many eV wide, and another zero could have counted. Its energy hasn't been tested against measurement."], "structure": {"cell": {"a": 3.95, "b": 9.284, "c": 13.197}, "sites": [["Sc", "2a", 0, 0, 0], ["Sc", "4h", 0, 0.1707, 0.5], ["Sc", "4i", 0, 0, 0.2705], ["Ni", "8l", 0, 0.2689, 0.1733], ["Ge", "4j", 0.5, 0, 0.406], ["Ge", "8l", 0, 0.3642, 0.3499]], "relaxed_in": "r²SCAN", "starting_structure": "a calculated one, made by putting other elements into a structure from the Materials Project or the Crystallography Open Database and relaxing it with the learned potential PET-OMat"}, "values": {"unscreened_plasma_energy_of_free_electrons_eV": 2.01, "least_unscreened_plasma_energy_over_polarisations_eV": 1.44, "polarisation_of_plasmon_and_onset": "along a", "lowest_plasmon_eV": 16.85, "interband_onset_eV": null, "reflectance_percent": {"450 nm": 48, "550 nm": 50, "633 nm": 51, "650 nm": 50}, "permittivity_at_633_nm": {"ε1": 6.3, "ε2": 22}, "interband_ε2": {"0.5 eV": 41, "0.75 eV": 29, "1 eV": 23, "1.25 eV": 22, "1.5 eV": 22, "2 eV": 21, "3 eV": 15, "5 eV": 9.8}, "colour_CIELAB": {"L*": 76, "a*": 1, "b*": 2, "C*": 3}, "sunlight_absorbed_by_an_opaque_piece_percent": 49, "daylight_through_a_10_nm_film_percent": 24, "width_of_hyperbolic_range_eV": 0.0, "absorption_of_a_small_sphere_in_water_um2_per_um3": {"400 to 700 nm": 13, "700 to 1350 nm": 4.6}, "mean_interband_ε2_from_800_to_2500_nm": 26}, "ground_state": {"method": "r²SCAN", "program": "dft", "energy_above_hull_meV_per_atom": 8, "magnetic_order": "none"}, "notes_on_the_results": {"notes": ["The free electrons' plasma energy is 2.01 eV (2.7 along a, 1.7 along b and 1.4 along c). The plasmon is given for light polarised along a, where the crystal conducts best. That polarisation's ε₁ first rises through zero at 0.68 eV, but with an ε₂ of 28 that is too damped to count as a plasmon. The lowest zero that is sharp, or has little loss, is the plasmon at 16.85 eV.", "For light polarised along a, the ε₂ of the transitions between bands is already over 1 at 0.3 eV, the lowest energy that is looked at, so no onset is given. A clear window, in which it stays under 1 just above the plasmon, is looked for only where the plasmon lies under 5 eV.", "At 633 nm, by axis, ε is 6.2 + 20i along a, 4.5 + 30i along b and 8.3 + 15i along c. Depending on the polarisation, it reflects 50% along a, 58% along b and 44% along c, a contrast of 14 points.", "The absorption of a small sphere of it in water has no strong, clear peak between 0.5 and 5 eV, but rises to 48 μm² per μm³ by 5 eV. The sphere's plasmon needs ε₁ near −3.5 and a small ε₂.", "From 3.15 eV to 4.07 eV, ε₁ is negative for one polarisation and positive for another, and that is the widest of several such stretches. But to count as hyperbolic it has to be larger in size than ε₂ in both, and no such range is 0.05 eV wide. Within that stretch it comes nearest at 3.52 eV, where ε is −0.12 + 12i along a, 2.1 + 13i along b and −1.1 + 12i along c."]}, "run_times": {"this_property": ["r²SCAN single point with independent-particle optics (15 atoms, 288 k-points, 144-point k-mesh for the optics, 224 bands, k·p interpolation between the k-points): 81 s on 16 vCPUs (AMD EPYC)."]}}